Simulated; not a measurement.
{"formula": "CuAu14Sb", "space_group": "Amm2", "property": "electric field gradients and quadrupole couplings", "method": {"name": "r²SCAN", "program": "dft", "known_error": "In our tests on 74 crystals, 83 quadrupole couplings of various elements lay typically 10% from the measured ones, and within 25% four times in five, though small ones can be far off."}, "notes": ["Spin–orbit coupling is left out, which can move the gradients at and beside Au and Sb. In our tests it moved some heavy elements' by next to nothing, and Bi's in Bi₂Se₃ by over half."], "caution": "Some of these results are doubtful; see the notes after them.", "values": {"sites": null}, "structure": {"cell": {"a": 9.577, "b": 5.827, "c": 10.111}, "sites": [["Cu", "2a", 0, 0, 0], ["Au", "2b", 0.5, 0, 0.162], ["Au", "2b", 0.5, 0, 0.6644], ["Au", "4c", 0.2421, 0, 0.834], ["Au", "4c", 0.2571, 0, 0.3299], ["Au", "4d", 0, 0.2464, 0.2507], ["Au", "4e", 0.5, 0.2472, 0.914], ["Au", "8f", 0.2475, 0.2456, 0.0809], ["Sb", "2a", 0, 0, 0.5009]], "relaxed_in": "r²SCAN", "starting_structure": "a calculated one from the Alexandria database"}, "ground_state": {"method": "r²SCAN", "program": "dft", "energy_above_hull_meV_per_atom": 51, "magnetic_order": "none"}, "notes_on_the_results": {"notes": ["The gradients are for atoms at rest. Vzz is the tensor's principal value of largest size, in 10²¹ V/m², and η its asymmetry. C_Q is the size of eQVzz/h, for ¹⁹⁷Au, which has spin 3/2 and Q = +547 mb (Stone, IAEA, INDC(NDS)-0833, 2021). A site's number counts its element's sites in the structure's order. None is given as a value, since a gradient at Au didn't settle.", "The gradient at Au1 didn't settle, since its Vzz of about −0.80 changes by 0.96 on a coarser mesh of k-points.", "At Au2, Vzz = +4.32 along a and η = 0.14, so ¹⁹⁷Au has C_Q = 57.1 MHz and its NQR line at 28.6 MHz. A coarser mesh of k-points changes it by 22%.", "The gradient at Au3 didn't settle, since its Vzz of about +2.94 changes by 0.94 on a coarser mesh of k-points.", "At Au4, Vzz = +5.36 along its bonds to Au and Sb and η = 0.53, so ¹⁹⁷Au has C_Q = 70.8 MHz and its NQR line at 37.0 MHz. A coarser mesh of k-points changes it by 11%.", "At Au5, Vzz = +9.15 towards a neighbouring Sb and η = 0.12, so ¹⁹⁷Au has C_Q = 121 MHz and its NQR line at 60.7 MHz. A coarser mesh of k-points changes it by 5%.", "The gradient at Au6 didn't settle, since its Vzz of about −1.65 changes by 0.90 on a coarser mesh of k-points.", "At Au7, Vzz = +4.92 at 79° to its shortest bond (to Au) and η = 0.52, so ¹⁹⁷Au has C_Q = 65.1 MHz and its NQR line at 34.0 MHz. A coarser mesh of k-points changes it by 19%.", "By Löwdin's projections, Au4's d orbitals hold 9.77 electrons, and dxy + dx²−y² − (dxz + dyz)/2 − dz² is +0.02, with z along the axis of Vzz; Au5's d orbitals hold 9.74 electrons, and dxy + dx²−y² − (dxz + dyz)/2 − dz² is +0.04, with z along the axis of Vzz; Au7's d orbitals hold 9.76 electrons, and dxy + dx²−y² − (dxz + dyz)/2 − dz² is +0.02, with z along the axis of Vzz. These counts move charge from anions to cations, so they compare only between sites with like neighbours, and to about 0.03 electron. A positive imbalance makes Vzz more positive, but uneven p orbitals, which aren't counted, often outweigh it.", "Vzz at other sites: Cu +2.24, Sb −7.99.", "At another element's site that isn't called unsure, a coarser mesh of k-points may change the gradient by up to a quarter, or by 0.04 × 10²¹ V/m² where it is small."]}, "run_times": {"this_property": ["r²SCAN single point with electric field gradients, 2 runs (16 atoms, 800 eV cutoff): 80 s (847 k-points) and 2.5 min (320 k-points) on 16 vCPUs.", "r²SCAN single point (16 atoms, 768 k-points): 2.1 min on 16 vCPUs (Intel Xeon).", "Together these used 96 vCPU-minutes."]}}